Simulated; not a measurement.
{"formula": "Ta2MoMn", "space_group": "Pmma", "property": "Bader charges", "method": {"name": "r²SCAN, with Bader's analysis of the density", "program": "our DFT code", "known_error": "In our tests on over 100 crystals, our DFT code's and VASP's mean charges of an element differed by 0.01 e in the median, and by about 0.3 e at most, in perchlorates, where our DFT code's match a calculation with all the electrons."}, "notes": ["A Bader charge is not an oxidation state: in a salt it's usually smaller, and in an alloy it also counts how the atoms share the space.", "Our own script averages the atoms' charges, and gives any maximum of the density on a bond between two like atoms of a non-metal or metalloid to those atoms.", "Electrons between the atoms, as in an electride, count as an atom's unless the density has a maximum there.", "The values leave out spin–orbit coupling."], "values": {"mean_charges_e": {"Ta": 0.65, "Mo": -0.62, "Mn": -0.68}, "mean_basin_volumes_Å3": {"Ta": 15.1, "Mo": 17.3, "Mn": 14.2}}, "structure": {"cell": {"a": 4.442, "b": 3.128, "c": 8.884}, "sites": [["Ta", "2e", 0.25, 0, 0.1156], ["Ta", "2e", 0.25, 0, 0.6332], ["Mo", "2f", 0.25, 0.5, 0.3698], ["Mn", "2f", 0.25, 0.5, 0.8808]], "relaxed_in": "r²SCAN", "starting_structure": "a calculated one from the Alexandria database"}, "ground_state": {"method": "r²SCAN", "program": "our DFT code", "energy_above_hull_meV_per_atom": 49, "magnetic_order": "none"}, "run_times": {"this_property": ["Our DFT code, r²SCAN single point with Bader charges (8 atoms, 704 k-points): 90 s on 4 vCPUs (Intel Xeon)."]}}